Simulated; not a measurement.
{"formula": "CoAg3Zn4", "space_group": "P4/mmm", "property": "relaxed structure and formation energy", "method": {"name": "r²SCAN", "program": "dft", "known_error": "On magnetic metals in our tests, it missed measured formation enthalpies by 0.08 eV per atom and volumes by 2% on average. Its competing phases and elements may have used any of our builds. Put on one zero, their energies agreed within 0.13 meV per atom in nine of ten, but about one magnetic run in fifty ended in another state."}, "notes": ["A learned potential took the relaxation's first steps, and DFT finished it. No distortion of lower symmetry was looked for, except any that an order of spins or orbitals brings, so the crystal may be unstable against one.", "The hull is built from a list of measured and predicted phases of these elements, in the same method. Most of those were relaxed by a learned potential and then loosely by DFT, which in a few left the potential's cell as it was.", "In our tests the cohesive energies of 22 transition metals missed by 0.4 eV per atom on average, and a compound carries its elements' errors in proportion.", "The states at the Fermi level are averaged over about 0.1 eV.", "A label such as Ag1 counts that element's sites, in the structure's order.", "The formation energy is relative to ferromagnetic fcc Co (lower in r²SCAN than its usual form), fcc Ag and hcp Zn.", "Our list of phases has no other structure of this formula, so none was compared.", "r²SCAN puts the magnetic metals Cr, Fe and Co too low in energy beside many of their compounds, so one that has been made can seem unstable, most of all where that element is among its competing phases. In our tests, the formation energies of CoSb, Co₂P, Zr₂Co, HfCo₂, FeGe, FeSi and Cr₃Si lay about 0.1 to 0.2 eV per atom above measured ones, but those of Pt's alloys with Cr or Fe (CrPt₃, FePt, FePt₃ and Fe₃Pt) lay about as far below.", "r²SCAN can give a metal moments that are too large, or that the real one lacks, and can choose the wrong order."], "structure": {"cell": {"a": 2.977, "c": 13.229}, "sites": [["Co", "1a", 0, 0, 0], ["Ag", "1b", 0, 0, 0.5], ["Ag", "2g", 0, 0, 0.2352], ["Zn", "2h", 0.5, 0.5, 0.1022], ["Zn", "2h", 0.5, 0.5, 0.3677]], "relaxed_in": "r²SCAN", "before_relaxation": {"source": "a calculated one from the Alexandria database", "space_group": "P4/mmm", "cell": {"a": 2.896, "c": 14.404}, "sites": [["Co", "1a", 0, 0, 0], ["Ag", "1b", 0, 0, 0.5], ["Ag", "2g", 0, 0, 0.2312], ["Zn", "2h", 0.5, 0.5, 0.0983], ["Zn", "2h", 0.5, 0.5, 0.3646]]}}, "values": {"formation_energy_eV_per_atom": -0.015, "energy_above_hull_meV_per_atom": 38, "cohesive_energy_eV_per_atom": 2.42, "band_gap_eV": 0.0, "states_at_fermi_level_per_eV_per_atom": 0.25, "unenhanced_sommerfeld_coefficient_mJ_per_K2_per_mol_of_atoms": 0.59, "density_g_per_cm3": 9.12, "volume_Å3_per_atom": 14.65, "magnetic_order": "antiferromagnetic", "kind_of_order_is_decided_in_this_method": true, "net_moment_μB_per_formula_unit": 0.0, "dimensions_of_bonding": 3, "is_polar": false, "nearest_neighbours_Å": {"Co–Zn": 2.5, "Ag–Zn": 2.74}, "neighbours": {"Co": "8 Zn at 2.50 Å [cube]", "Ag1": "8 Zn at 2.74 Å and 4 Ag at 2.98 Å [cuboctahedron]", "Ag2": "8 Zn at 2.74 Å and 4 Ag at 2.98 Å", "Zn1": "4 Co at 2.50 Å, 5 Zn (1 at 2.70 and 4 at 2.98 Å) and 4 Ag at 2.74 Å", "Zn2": "8 Ag at 2.74 Å and 4 Zn at 2.98 Å [cuboctahedron]"}, "shortest_distances_of_other_pairs_Å": {"Co–Co": 2.98, "Co–Ag": 3.11}, "lowest_mixture_of_other_formulas": [{"formula": "Ag6Zn7", "space_group": "R-3m", "share_of_atoms": 0.406, "formation_energy_eV_per_atom": -0.052, "structure_is_from": "Alexandria"}, {"formula": "Co2Zn3", "space_group": "P4_132", "share_of_atoms": 0.312, "formation_energy_eV_per_atom": -0.069, "structure_is_from": "our own calculations"}, {"formula": "Ag2Zn", "space_group": "P-62m", "share_of_atoms": 0.281, "formation_energy_eV_per_atom": -0.038, "structure_is_from": "Alexandria"}], "energy_above_that_mixture_meV_per_atom": 38}, "run_times": {"relaxation_and_ground_state": ["The learned potential PET-OMat, first guess at the structure, which DFT may not use (8 atoms): 12 s on 4 vCPUs (AMD EPYC).", "r²SCAN single point, 10 runs: from 8 s (8 atoms, 288 k-points, light settings) to 40 s (8 atoms, 864 k-points, spin-polarised) on 4 vCPUs (AMD EPYC), summing to 3.6 min.", "r²SCAN single point, 5 runs (spin-polarised): from 10 s (16 atoms, 144 k-points, light settings) to 35 s (32 atoms, 72 k-points, light settings) on 16 vCPUs (AMD EPYC), summing to 87 s.", "r²SCAN relaxation, 6 runs (spin-polarised): from 10 s (8 atoms, 324 k-points, 2 steps) to 29 s (16 atoms, 243 k-points, 6 steps) on 16 vCPUs (AMD EPYC), summing to 2.0 min.", "r²SCAN single point with band energies (16 atoms, 400 k-points, bands at 106 k-points, spin-polarised): 32 s on 16 vCPUs (AMD EPYC).", "Together these used 78 vCPU-minutes."]}}